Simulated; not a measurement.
{"fragment": "SiH2Cl2", "formula": "SiH2Cl2", "covered_by": "CH2CHCH2*, 6 in the cell, or 5.2 a nm²", "face": "NiSi₂(111)", "about": "Part of a network of reactions for the thermal atomic layer deposition of NiSi2 on itself. The slab was cut from the crystal at rev-vdW-DF2's lattice (a = 5.437 Å), and is 10.9 Å thick, with its lowest 50% of atoms held and Si outermost. In rev-vdW-DF2 it had the lowest surface energy of 18 endings of 9 low-index faces that aren't polar, each in its smallest cell, at chemical potentials midway between those of the film's equilibria with its two neighbouring solids. In rev-vdW-DF2's tests of this slab with Cl, CO and an adatom, a finer k-mesh than the energies' moved an energy of adsorption by up to 0.02 eV (2.5%), a wider cell (where the site was the same) by 0.009 eV (1.1%), and more held layers by 0.01 eV (1.2%), where the percentages are of those energies' mean size.", "method": "Plane-wave PAW DFT in our DFT code. rev-vdW-DF2 made the structures and vibrations, from starts that learned potentials proposed, and r²SCAN+rVV10, optB88-vdW and RPBE are single points on those structures. optB88-vdW is close kin to rev-vdW-DF2, so their agreement shows little. RPBE has no dispersion, so it binds large fragments too weakly, to the slab and to each other. A star marks what is adsorbed. Energies are electronic, with no zero-point energy unless they say so. PET-MAD ran with D3 dispersion. The slab is Ni36Si72, with its lowest 54 atoms held, in a cell of 1.15 nm² by 32.5 Å, with a dipole correction. Its k-mesh is 2×2 shifted for structures and 3×3 shifted for energies, which are extrapolated from a Gaussian smearing of 0.2 eV. Each energy had a search for lower electronic states. rev-vdW-DF2's also tested for a magnet, and the other methods have spin only where it found one. In a bond or a structure the slab's atoms are marked (s) and the layer's (l), and z is from the slab's highest atom under the layer alone. Atoms count as bonded within 1.22 times the sum of their covalent radii plus 0.1 Å, and hollows of different stacking aren't told apart. Wavenumbers are with the slab held still, so by the reduced mass the stretch of a bond to one of its atoms is too low, by up to about half where that atom is much the lighter. The layer is held still too, so the stretch of a heavy atom's bond to one of its light atoms can be several times too low. The layer's copies are spectators, and whatever the equation names is added to them. Every structure has that same count, which stay whole on the slab but are arranged anew, and its energy is taken against the layer alone, as its own search arranged it, which needn't be the lowest way. What is added can squeeze the spectators into the rest of a small cell, which can cost more than on a wide face at this coverage. Only a metal atom that is added, bare or in a complex, may bond to spectators, and not if one of its ligands is their like. Any other bond to one counts as another species, and so as another step. Whether such a layer would form, or last at a process's temperature, isn't tested here.", "the_layer_alone_in_rev-vdW-DF2": {"copies_by_their_bonds": {"C to 1 Si": 4, "C to 1 Si (×3)": 2}, "it_rebuilds_the_face": "It moves atoms of the slab by up to about 0.9 Å."}, "known_errors": ["Against 9 binding energies of H, O and small molecules on Ru, Rh and Ir, derived from measurements, the mean absolute error was 0.33 eV (29% of the mean size) in rev-vdW-DF2, 0.49 (43%) in r²SCAN+rVV10, 0.33 (29%) in optB88-vdW and 0.29 (25%) in RPBE. In rev-vdW-DF2, all of them were too strong. RPBE's error is mostly that of NH₃ and two alkanes, which it binds too weakly or not at all. In rev-vdW-DF2, 7 differences between them of over 0.2 eV (0.61 on average) were 25% off, and 100% had the right sign. So rev-vdW-DF2 missed our pass mark (0.2 eV and 25%, with differences under 50% off and 85% right in sign). Trends between faces are barely tested. No measured case had a halogen, a precursor or a large ligand, or was on Mo or a compound.", "That check is of clean faces. Among spectators only two values were checked, water's binding among O on Ru and CO's barrier to burning among O on Rh (with 0.44 of a layer, against the measured 0.5), and the mean absolute error was 0.18 eV (20% of the mean size) in rev-vdW-DF2, 0.33 (37%) in r²SCAN+rVV10, 0.18 (21%) in optB88-vdW and 0.27 (30%) in RPBE. These are too few for a pass.", "A lower arrangement may exist. A fragment that is no step's reactant has seldom had such a start.", "Of 161 random states and tops on covered faces, a search twice as long from another seed found one lower by over 0.1 eV for 29 (18%), by 1.12 eV at most, and only a higher one for 25. It found one for 1 of the 2 that had none.", "In 14 random cases with no spin in the narrower cells, VASP's r²SCAN+rVV10 gave the saddles' heights over their two ends within 0.008 eV of this program's on average (1.0% of their mean size), and 0.04 eV at worst."], "search": "The learned potential PET-MAD relaxed 112 starts, and then 64 changes to the lowest. The starts brought the free molecule down onto the layer or into a hole in it, or took its poses from the clean face, so a lower form may lie behind a barrier. Some were set aside, as two spectators came within bonding distance (2 starts); one of the slab's atoms left its site (1 start). Another learned potential relaxed the lowest again. DFT relaxed 6 of the proposed structures.", "reaction": "SiH2Cl2(g) → SiH2Cl2*", "its_energy_eV": {"covered": {"rev-vdW-DF2": -0.38, "r²SCAN+rVV10": -0.39, "optB88-vdW": -0.52, "RPBE": 0.17, "range": "0.69 eV, 189% of their mean size (0.14 eV without RPBE)", "signs": "differ, but only by RPBE's"}, "clean": {"rev-vdW-DF2": -0.36, "r²SCAN+rVV10": -0.37, "optB88-vdW": -0.45, "RPBE": 0.19}}, "rise_from_the_clean_face_eV": {"rev-vdW-DF2": -0.02, "r²SCAN+rVV10": -0.03, "optB88-vdW": -0.08, "RPBE": -0.02, "range": "0.06 eV, of values near zero (0.06 eV without RPBE)", "signs": "too near zero to tell"}, "in_rev-vdW-DF2": {"bonded": "it lies clear of the slab", "bonded_on_the_clean_face": "no bond to the slab", "bonds_to_the_slab_Å": "none, and the nearest contact is 5.00 Å", "own_bonds_Å": {"Cl1–Si2": 2.06, "Si2–H3": 1.48, "Si2–H4": 1.48, "Si2–Cl5": 2.06}, "bader_charge_e": 0.0, "bader_charges_e": {"Cl1": -0.74, "Si2": 2.74, "H3": -0.63, "H4": -0.63, "Cl5": -0.74}, "work_function_eV": {"the_layer_alone": 3.99, "with_it": 3.92}, "wavenumbers_cm-1": "14 19 24 47 53 87 178 495 548 576 679 832 921 2196 2215", "to_the_nearest_spectators_Å": ["Si2–H(l) 2.90", "Cl1–H(l) 3.25", "Cl5–H(l) 3.30"], "structure_Å": "Cl1 0.00 0.00 4.60; Si2 0.05 -2.02 5.00; H3 -0.86 -2.72 4.06; H4 -0.34 -2.21 6.42; Cl5 1.96 -2.75 4.75; H(l) 0.93 -1.69 2.26; H(l) 0.88 1.36 1.78; H(l) 5.03 -3.39 3.71"}, "notes_on_the_results": {"doubts": ["SiH2Cl2*, with the layer, moves an atom of the slab by about 0.92 Å, so it doesn't simply lie on the face as that was cut."]}, "run_times": ["a search for a fragment's layers with the learned potential PET-MAD (196 atoms): 9,263 s on 16 vCPUs (AMD EPYC).", "anneals by molecular dynamics, and relaxations with a learned potential, and not DFT (156 atoms): 119 s on one shared H100.", "relaxations with a learned potential, and not DFT, 2 runs (156 to 161 atoms): 1 to 3 s each on one shared H100.", "rev-vdW-DF2 relaxation of a slab in our DFT code, 10 runs (156 to 161 atoms): 159 to 619 s each on 16 vCPUs (AMD EPYC, Intel Xeon).", "rev-vdW-DF2 single point on a slab in our DFT code, with a search for lower electronic states, 4 runs (156 to 161 atoms): 42 to 1,348 s each on 16 vCPUs (AMD EPYC, Intel Xeon).", "a search for a fragment's poses with the learned potential PET-MAD (113 atoms): 754 s on 16 vCPUs (AMD EPYC).", "a search for a fragment's poses among spectators with the learned potential PET-MAD (161 atoms): 2,588 s on 16 vCPUs (Intel Xeon).", "r²SCAN+rVV10 single point on a slab in our DFT code, with a search for lower electronic states, 2 runs (156 to 161 atoms): 204 to 789 s each on 16 vCPUs (AMD EPYC, Intel Xeon).", "optB88-vdW single point on a slab in our DFT code, with a search for lower electronic states, 2 runs (156 to 161 atoms): 73 to 112 s each on 16 vCPUs (AMD EPYC, Intel Xeon).", "RPBE single point on a slab in our DFT code, with a search for lower electronic states, 2 runs (156 to 161 atoms): 71 to 164 s each on 16 vCPUs (AMD EPYC, Intel Xeon).", "rev-vdW-DF2 force constants of an adsorbate by finite differences in our DFT code (161 atoms): 1,337 s on 16 vCPUs (Intel Xeon)."]}